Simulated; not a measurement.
{"formula": "Sc4C3", "space_group": "I-43d", "property": "point defect", "of": {"defect": "Co on Sc's site"}, "method": {"name": "r²SCAN supercell at one k-point, searched from several starting structures in PBEsol, corrected for its size, and set against HSE06's band edges", "program": "VASP 6.6.1, with our DFT code for the band edges and the permittivity, and pydefect 0.10.1 for the correction", "known_error": "Twenty-nine levels of Ti to Cu, nearly all in tetrahedral semiconductors, were 0.2 eV from measured ones on average, but both in gaps of over 3.5 eV were 0.8 too high; formation energies were 0.5 eV off for Schottky and Frenkel pairs, nearly all in halides, and a like calculation of neutral oxygen vacancies was 0.8 eV off."}, "notes": ["Where Co has a partly filled d or f shell, its levels are less sure, since r²SCAN misplaces such a shell.", "An electron that might trap itself beside it wasn't sought. Only the nearest neighbours are listed, so longer bonds may be left out.", "The remaining notes are on the crystal's structure and ground state.", "In an intermetallic compound, boride, carbide or silicide of a transition metal, the gap in r²SCAN can be too wide as well as too narrow."], "caution": "Some of these results are doubtful; see the notes after them.", "values": {"host_band_gap_eV": 1.01, "stable_charges": [0, -1, -2], "further_charges_may_be_stable": true, "transition_levels": [{"charges": "0/-1", "above_valence_band_eV": 0.09, "below_conduction_band_eV": 0.92}, {"charges": "-1/-2", "above_valence_band_eV": 0.37, "below_conduction_band_eV": 0.64}], "formation_energy_with_fermi_level_at_valence_band_top_eV": {"+1": 2.34, "0": 2.19, "-1": 2.28, "-2": 2.64}, "formation_energy_with_fermi_level_in_mid_gap_eV": 1.63, "growth_for_these_energies": {"favours_the_defect": "most", "chemical_potentials_from_elements_at_0_K_eV": {"Co": -0.04, "Sc": -0.75}, "in_equilibrium_with": ["solid ScCo₂ from the Materials Project", "solid Sc₃CoC₄ from the Materials Project"]}, "unpaired_electrons": {"0": 4, "-1": 3, "-2": 2}, "capture_of_a_carrier": {"charge_before": -1, "captures": "electron", "zero_phonon_line_eV": 0.64, "relaxation_energy_eV": 0.16, "mean_phonon_energy_meV": 48, "huang_rhys_factor": 3.3, "classical_barrier_to_nonradiative_capture_eV": 0.38, "emission_peak_if_radiative_eV": 0.49, "emission_width_at_300_K_eV": 0.24}}, "structure": {"cell": {"a": 7.203}, "sites": [["Sc", "16c", 0.0491, 0.0491, 0.0491], ["C", "12a", 0.375, 0, 0.25]], "relaxed_in": "r²SCAN", "starting_structure": "a calculated one from the Materials Project"}, "ground_state": {"method": "r²SCAN", "program": "our DFT code", "energy_above_hull_meV_per_atom": 0, "magnetic_order": "none"}, "notes_on_the_results": {"notes": ["Charges from +2 to −4 were calculated, in a supercell of 56 atoms whose images lie 10.2 Å apart. There, at one mean-value k-point, away from Γ, VASP relaxed 34 defect structures with PBEsol, and then, with r²SCAN, the best at each charge that the defect held. A relaxation stops, often at its first step in the second functional, once it is predicted to gain under 4 meV more in the first or 8 meV in the second, and that gain is counted. One that runs out of steps may have up to 50 meV left. The size correction (after Kumagai and Oba) uses a static permittivity of 52.", "Aligned by the mean electrostatic potential, HSE06's valence-band top lies 0.16 eV below r²SCAN's, and its conduction-band bottom 0.27 eV above r²SCAN's, whose gap is 0.58 eV with the supercell's settings. Unless it is said below, a deep level stays put while those edges move, so its depth changes by that edge's shift.", "No positive state was found to be stable in the gap (though the crossing (+1/0) lies only 0.14 eV inside the valence band).", "At a charge of 0, with four unpaired electrons and 65% of the atoms' spin on one Co, it has 3 C at 1.92 Å, where Sc had 3 C at 2.25 Å, and lies 0.6 Å off the site. At a charge of −1, with three unpaired electrons and 72% of the atoms' spin on one Co, it has 3 C at 1.95 to 1.99 Å, where Sc had 3 C at 2.25 Å, and lies 0.5 Å off the site. At a charge of −2, with two unpaired electrons and 83% of the atoms' spin on one Co, it has 3 C at 2.00 Å, where Sc had 3 C at 2.25 Å, and lies 0.5 Å off the site. At a charge of −4, it has 3 C at 1.94 to 1.96 Å, where Sc had 3 C at 2.25 Å, and lies 0.6 Å off the site.", "At a charge of −1 the defect can capture an electron from the conduction-band bottom, which frees 0.64 eV. The atoms then move, by 0.9 amu^½ Å in mass-weighted distance, and give 0.16 eV to phonons, so the emission peaks at 0.49 eV. Of that relaxation, 0.07 eV is the correction for the cell's size, mostly for the ions' polarisation beyond it. The motion and its forces are only those within the cell. By the forces that set off that motion, the phonons' mean energy is 48 meV, and so the Huang–Rhys factor is 3.3. That makes the band 0.21 eV wide at half its height in the cold, and 0.24 eV at 300 K. The two states' parabolas cross 0.38 eV up, which is the classical barrier to capture without light. Any error in HSE06's gap passes into these energies. Stiff modes rule the phonons' mean energy, so the Huang–Rhys factor is a lower bound. This isn't the light of a transition within Co's own d or f shells, which wasn't calculated. In our tests in GaN, this method's emission peaks were 0.15 to 0.9 eV too low.", "The energy at a charge of −4 turns on whether one of its orbitals shifts with a band edge from r²SCAN to HSE06, so neither that nor its levels are settled. Whether a charge more negative than −2 is stable isn't known, since that turns on an energy that this method can't give.", "These numbers aren't settled, and are only for information. With the Fermi level at the valence-band top, the formation energy came out at 2.90 eV at a charge of +2, 3.53 eV at −3 and 4.39 eV at −4. Counted from the valence-band top, the runs put the level (−2/−4) at 0.87 eV."]}, "run_times": {"this_property": ["Our DFT code, r²SCAN single point (14 atoms, 4×4×4 k-mesh): 8 s on 4 vCPUs (AMD EPYC).", "Our DFT code, HSE06 single point with band energies (14 atoms, 5×5×5 k-mesh, bands at 2 k-points): 63 s on 16 vCPUs (AMD EPYC).", "Our DFT code, r²SCAN single point with band energies (14 atoms, 5×5×5 k-mesh, bands at 4 k-points): 8 s on 4 vCPUs (AMD EPYC).", "Our DFT code, r²SCAN DFPT Γ-point phonons, permittivity and Born charges with their ground state (14 atoms, 6×6×6 k-mesh, 10×10×10 k-mesh for the density and further k-points of its own for the field's response): 57 s on 16 vCPUs (AMD EPYC).", "pydefect, finite-size charge corrections, 42 runs: 2 to 3 s each on 4 vCPUs, summing to 87 s.", "Its runs, timed or not, include those on the perfect crystal, and any on an element, but not those behind its hull of competing phases."]}}